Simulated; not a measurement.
{"formula": "PdAu6Sn", "space_group": "Amm2", "property": "optical response and colour of a metal", "method": {"name": "r²SCAN", "program": "dft", "known_error": "In our tests on 21 metals, its reflectance near 633 nm missed the measured one by 4 percentage points in the median, but by 19 to 28 in copper, TiN and AuAl₂, and in an earlier test by 38 in VN."}, "notes": ["The spectrum is that of independent particles, without local fields or spin–orbit coupling. The free electrons' damping isn't calculated, but taken as 0.1 eV. The transitions between bands are smeared by 0.1 eV, and their lifetimes, which would smooth peaks and dips, are left out.", "A reflectance is a flat surface's at normal incidence, and the colour is that of its mirror reflection in daylight. They and ε are means over polarisations. The film is free-standing and has that mean ε, and the sunlight is AM1.5G. The sphere is far smaller than the wavelength, and a value for a range is a mean over photon energy.", "r²SCAN puts the filled d bands of Au too high, so any transitions from them begin too low, in a true metal by some tenths of an eV.", "The lowest plasmon is taken as the first energy at which ε₁ rises through zero with an ε₂ under 2, or under 5 if that zero is sharp."], "values": {"unscreened_plasma_energy_of_free_electrons_eV": 5.82, "least_unscreened_plasma_energy_over_polarisations_eV": 5.22, "polarisation_of_plasmon_and_onset": "along a", "lowest_plasmon_eV": null, "interband_onset_eV": null, "reflectance_percent": {"450 nm": 57, "550 nm": 63, "633 nm": 68, "650 nm": 69}, "permittivity_at_633_nm": {"ε1": -12, "ε2": 15}, "interband_ε2": {"0.5 eV": 82, "0.75 eV": 54, "1 eV": 55, "1.25 eV": 30, "1.5 eV": 20, "2 eV": 14, "3 eV": 9.0, "5 eV": 5.6}, "plasmonic_quality_−ε1/ε2_at_633_nm": 0.78, "colour_CIELAB": {"L*": 83, "a*": 2, "b*": 6, "C*": 6}, "sunlight_absorbed_by_an_opaque_piece_percent": 30, "daylight_through_a_10_nm_film_percent": 29, "width_of_hyperbolic_range_eV": 0.0, "absorption_of_a_small_sphere_in_water_um2_per_um3": {"400 to 700 nm": 21, "700 to 1350 nm": 3.5}, "mean_interband_ε2_from_800_to_2500_nm": 45}, "structure": {"cell": {"a": 4.906, "b": 5.696, "c": 10.159}, "sites": [["Pd", "2a", 0, 0, 0], ["Au", "2b", 0.5, 0, 0.1628], ["Au", "2b", 0.5, 0, 0.6667], ["Au", "4d", 0, 0.2498, 0.2495], ["Au", "4e", 0.5, 0.2465, 0.915], ["Sn", "2a", 0, 0, 0.4988]], "relaxed_in": "r²SCAN", "starting_structure": "a calculated one from the Alexandria database"}, "ground_state": {"method": "r²SCAN", "program": "dft", "energy_above_hull_meV_per_atom": 53, "magnetic_order": "none"}, "notes_on_the_results": {"notes": ["The free electrons' plasma energy is 5.82 eV (6.7 along a, 5.5 along b and 5.2 along c). The plasmon is given for light polarised along a, where the crystal conducts best. That polarisation's ε₁ first rises through zero at 6.01 eV, but with an ε₂ of 4.5 that is too damped to count as a plasmon. With such a loss a zero counts only if its width is under a fifth of its energy, and this one's width is more than that energy. That polarisation has no plasmon up to 24 eV.", "For light polarised along a, the ε₂ of the transitions between bands is already over 1 at 0.3 eV, the lowest energy that is looked at, so no onset is given.", "At 633 nm, depending on the polarisation, it reflects 65% along a, 71% along b and 67% along c, a contrast of 6 points.", "The absorption of a small sphere of it in water has no strong, clear peak between 0.5 and 5 eV, but rises to 75 μm² per μm³ by 5 eV. The sphere's plasmon needs ε₁ near −3.5 and a small ε₂.", "From 6.47 eV to 7.06 eV, ε₁ is negative for one polarisation and positive for another, and that is the widest of several such stretches. But to count as hyperbolic it has to be larger in size than ε₂ in both, and no such range is 0.05 eV wide. Within that stretch it comes nearest at 6.85 eV, where ε is 0.29 + 4.7i along a, −0.11 + 4.8i along b and −0.31 + 5.1i along c."]}, "run_times": {"this_property": ["r²SCAN single point with independent-particle optics (8 atoms, 432 k-points, 216-point k-mesh for the optics, 123 bands, k·p interpolation between the k-points): 2.0 min on 4 vCPUs (AMD EPYC)."]}}